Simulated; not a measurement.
{"film": "amorphous In–Zn oxide (In:Zn = 1:1)", "defect": "an oxygen vacancy", "series": "Oxygen vacancies in amorphous In–Zn oxide (In:Zn = 1:1), from site to site", "method": "Plane-wave PAW DFT in our DFT code, at the one k-point (¼, ¼, ¼) and at the film's own fixed lattice. r²SCAN found the structures, with the middle of a smooth cutoff at 330 eV in the searches and then at 540 eV. HSE06, DD-PBE0 and HISS are single points at those structures, at 510 eV. DD-PBE0 has 1/ε∞ = 0.248 of exact exchange, by the film's calculated ε∞, and HISS is a double range-separated hybrid. An even number of electrons was relaxed without spin, and then tested for a lower magnetic state in r²SCAN, but in the hybrids only at saddles with a narrow gap. \"HSE06, relaxed\" is no single point, but has each structure converged again in HSE06. At each charge DFT relaxed starting structures about the site, and for a full shell that stayed there a learned potential proposed more. The lowest form at the site was taken, which needn't be the lowest in the cell. Where hops were searched, it then settled, step by step, into any lower minimum that it reaches with its electrons kept, either over less than 0.2 eV or, if that minimum is no hop away, by a way no higher than its lowest hop. Values are for the settled form unless they say otherwise. A vacancy lies at that O site of the perfect film which is left over when all O are matched to those by the least movement, so it can move while trapped electrons stay on some of the same metals. An ionised one often settles at another site, and its main level then includes that move. Annealing, which wasn't done, would let an ionised one find lower sites and the glass close up further about it, and so raise its levels. A formation energy has the Fermi level at the conduction edge, counts O from ½O₂ and H from ½H₂ at rest, and has Kumagai and Oba's correction for a charge's images. A level (q/q′) is the Fermi level at which those charges tie. Levels are counted from the same method's conduction edge in the perfect cell, with its atoms at rest, so a negative one is in the gap and a positive one in the band. That edge is at Γ, from a 2×2×2 mesh. Electrons that spread over more than a quarter of the atoms are the band's, and give no value. Atoms' shares and charges, lengths and harmonic wavenumbers are r²SCAN's. A free energy adds the ideal gas and three modes for each atom that comes or goes, and no other change in the film's vibrations or edges. To see whether the glass itself had relaxed, each full shell's form was undone, with any missing O put back in the best of up to 25 holes. A form one hop away wasn't, and may include such a gain. It's the end of one of the lowest few hops, and others may end lower. In, Ga and Zn count as bonded to O within 2.65, 2.35 and 2.5 Å, and to H within 2.45, 2.2 and 2.25. A bond to O is broken or made if it passes that by 0.15 Å on both sides. Coordinates are in Å from the O, the vacant site, the H or the middle of two H.", "film's_making": "The film is modelled by 7 cubic, periodic and stoichiometric cells of 162 atoms, with no surface and no hydrogen of their own. A learned potential cooled each from a melt, at 10 K/ps from 1,900 to 700 K, at no pressure. 5 more of this film's cells were dropped for beginning to crystallise. r²SCAN relaxed the cells to zero pressure, though a cube keeps a shear stress of about 1 GPa, and aged them: it put a vacancy (neutral, and +2) or a proton at each O, or a hydride beside each metal atom, relaxed, undid that and relaxed again, and kept any form that was over 0.04 eV lower with no O–O or metal–metal bond. A wider search can still find lower ones. A sputtered or ALD film isn't made so, and its structure may differ.", "known_errors": "At 34 sites r²SCAN's search was repeated with twice the effort and another seed. Of their 60 forms, 49 kept their energy within 0.05 eV. Seven came out lower, by up to 0.4 eV (about 30% of r²SCAN's gap), and four higher, by up to 0.75. Forms in five compositions were relaxed again in cells eight times as large, in r²SCAN at the lower cutoff and with no new search. Some bare vacancies then gave their electrons to the band, and fell by 0.4 to 1.5 eV (30% of r²SCAN's gap or more), so the small cell can hold forms that a film wouldn't. They were all three neutral ones whose filled level lay within 0.3 eV of the conduction edge, three of 13 from there to 0.7, and seven of nine at +1 within 0.6, but none of 13 deeper forms. With electrons kept at the defect, 39 levels moved by 0.05 eV (root mean square; 4% of that gap), and 81 formation energies by 0.06, but 20 others, in which more than five atoms move over 0.5 Å, by 0.18 (15%). At the same structures, 16 r²SCAN levels differed in VASP by 0.04 eV, and 40 formation energies by 0.07 (root mean squares; 3 and 5% of the gap). From each method's conduction edge, 29 levels lay on average 0.57 eV higher in r²SCAN than in the RPA with G₀W₀'s edge, and 0.40 higher in HSE06 (19 and 14% of G₀W₀'s gap). DD-PBE0's and HISS's differed from the RPA's by 2 and 5% of it (root mean squares), though their gaps are 17% wider. Where the ionised vacancy barely stays at its site, how far it settles depends on the search. ", "lab_check": "We found no measured thermodynamic level or formation energy of this defect in an amorphous film, so those and their trends with composition are unchecked. In crystalline ZnO, each method makes the vacancy deep, with no stable +1 charge, as is observed. Its filled level's depth there was 32% (1.0 eV) less than its absorption peak's energy in HSE06, which misses our bar of 0.8 eV, and 9 to 11% less in DD-PBE0 and HISS. With no bar set, 53 neutral vacancies' filled levels in amorphous InGaZnO₄ were compared with the mean optical depths of states in two sorts of transistor, which were put down to vacancies only by comparison with DFT. On average HSE06's were 17 and 31% too shallow, DD-PBE0's 36 and 13% too deep, and HISS's within 15%. HSE06's gap of amorphous InGaZnO₄ is 21% under measured ones, and DD-PBE0's and HISS's are 8 to 9% over.", "cell": {"atoms": "In36 Zn36 O90", "side_Å": 12.81, "film's_density_g/cm³": 6.32}, "site": "cell 7, site 147 (InZn2), an O that was chosen at random, apart from its cell's others", "that_O_in_the_perfect_film": {"its_metals_(and_how_many_O_each_has)": "Zn at 1.86 Å (4 O), Zn at 1.88 Å (4 O), In at 2.07 Å (5 O)", "Bader_charge_e": -1.27, "electron's_potential_energy_over_the_mean_at_O_eV": -0.01, "atoms_within_3.5_Å_xyz": "O 0.00 0.00 0.00; Zn 0.51 -1.56 -0.86; Zn -1.75 0.69 -0.10; In 1.63 0.95 0.85; O 0.46 1.60 2.50; O 2.25 -2.08 -0.03; O -1.61 2.47 -1.07; O 1.29 -1.04 2.81; O 1.81 2.76 -0.26; O -0.78 -2.83 -1.55; O -3.01 0.06 -1.51; Zn -0.46 -1.83 2.80; O 1.40 -1.62 -2.68; Zn -1.53 1.45 2.71; O 3.39 0.41 -0.72"}, "cell's_gap_eV": {"r²SCAN": 0.79, "HSE06": 1.88, "DD-PBE0": 2.55, "HISS": 2.76, "HSE06, relaxed": 1.96}, "calculated_static_permittivity_in_the_correction": 14.6, "charges": [{"charge": "+2", "starting_structures": "28, of which 7 went to another place or bonding", "film's_change": {"furthest_move": "O by 1.65 Å", "move_over_0.5_Å": "3 O, 2 In and 2 Zn", "bonds_broken": "2 In–O and 1 Zn–O", "bonds_made": "4 In–O and 1 Zn–O"}, "atoms_within_3.5_Å_xyz": "O 1.22 -1.05 0.75; Zn 0.69 -1.70 -0.87; In 1.69 0.99 0.72; O -0.82 1.79 -1.11; Zn -2.17 0.98 -0.14; O 0.53 1.47 2.44; O -0.72 -2.74 -1.60; O 1.87 2.79 -0.32; O 1.50 -1.54 -2.61; Zn -1.47 1.34 2.74; Zn -0.34 -1.89 2.80; O -3.12 0.09 -1.56", "formation_energy_eV": {"r²SCAN": 3.7, "HSE06": 3.96, "DD-PBE0": 4.56, "HISS": 5.25, "HSE06, relaxed": 4.02}, "of_which_the_images'_correction_in_r²SCAN_eV": 0.3, "a_lower_form_one_hop_away": {"hop": "the vacancy moves", "barrier_in_r²SCAN_eV": 0.48, "formation_energy_eV": {"r²SCAN": 2.48, "HSE06": 2.59, "DD-PBE0": 3.19, "HISS": 3.57, "HSE06, relaxed": 2.65}}}, {"charge": "+1", "starting_structures": "4, of which 2 gave electrons to the conduction band", "trapped_electrons": {"of_the_highest_filled_level": "Zn with 3 O has 16% (and gains 0.35 e), Zn with 3 O has 11% (and gains 0.24 e), In with 5 O has 5% (and gains 0.18 e)", "closest_of_those_metals": "Zn–Zn at 3.06 Å, against 3.27 in the perfect film"}, "film's_change": {"furthest_move": "O by 0.28 Å"}, "trapped_electrons'_Kohn–Sham_level_eV": {"r²SCAN": -1.0, "HSE06": -1.65, "DD-PBE0": -2.3, "HISS": -2.3, "HSE06, relaxed": -1.54}, "formation_energy_eV": {"r²SCAN": 3.99, "HSE06": 4.07, "DD-PBE0": 4.38, "HISS": 4.89, "HSE06, relaxed": 4.08}, "of_which_the_images'_correction_in_r²SCAN_eV": 0.12}, {"charge": "0", "starting_structures": "28, of which 1 gave electrons to the conduction band", "trapped_electrons": {"in_a_bond_whose_level_is_mixed_with_r²SCAN's_highest_valence_state,_or_lies_under_it": "Zn with 3 O (and gains 0.52 e), Zn with 3 O (and gains 0.34 e)", "closest_of_those_metals": "Zn–Zn at 2.66 Å, against 3.27 in the perfect film"}, "film's_change": {"furthest_move": "Zn by 0.43 Å", "bonds_broken": "1 In–O"}, "atoms_within_3.5_Å_xyz": "Zn 0.35 -1.20 -0.69; Zn -1.55 0.59 -0.18; In 1.53 0.88 0.70; O 2.11 -1.98 0.03; O 0.44 1.54 2.41; O -1.50 2.39 -1.07; O -0.76 -2.70 -1.32; O 1.25 -1.48 -2.54; O 1.81 2.75 -0.30; O -2.84 1.31 1.16; O -2.98 0.08 -1.52; O 1.26 -1.11 2.91; Zn -1.55 1.41 2.69; Zn -0.50 -1.87 2.89", "trapped_electrons'_Kohn–Sham_level_eV": {"HSE06": -1.59, "DD-PBE0": -2.24, "HISS": -2.2, "HSE06, relaxed": -1.71}, "formation_energy_eV": {"r²SCAN": 3.31, "HSE06": 3.14, "DD-PBE0": 3.14, "HISS": 3.54, "HSE06, relaxed": 3.11}}], "level_(+2/0)_from_the_conduction_edge_eV": {"r²SCAN": -0.2, "HSE06": -0.41, "DD-PBE0": -0.71, "HISS": -0.86, "HSE06, relaxed": -0.45}, "that_level_with_the_lower_forms_one_hop_away_eV": {"r²SCAN": 0.42, "HSE06": 0.27, "DD-PBE0": -0.02, "HISS": -0.02, "HSE06, relaxed": 0.23}, "stable_charge_at_the_conduction_edge,_before_any_hop": {"r²SCAN": "0", "HSE06": "0", "DD-PBE0": "0", "HISS": "0", "HSE06, relaxed": "0"}, "those_methods_agree_on_it": true, "levels_with_every_charge_at_the_chosen_site_eV": {"(+2/+1)": {"r²SCAN": 0.29, "HSE06": 0.11, "DD-PBE0": -0.19, "HISS": -0.37, "HSE06, relaxed": 0.07}, "(+1/0)": {"r²SCAN": -0.68, "HSE06": -0.93, "DD-PBE0": -1.23, "HISS": -1.35, "HSE06, relaxed": -0.97}}, "correlation_energy_U_there,_the_second_electron's_level_less_the_first's_eV": {"r²SCAN": -0.97, "HSE06": -1.04, "DD-PBE0": -1.05, "HISS": -0.98, "HSE06, relaxed": -1.04}, "notes": ["At charge +2, the film doesn't go back once the defect is undone, but in r²SCAN stays 0.33 eV over where it began.", "In r²SCAN, HSE06 and relaxed HSE06, the other charge is the stable one after that hop."], "note_on_the_runs": "A run of rough relaxations has up to four, with the time of all and the steps of the longest.", "run_times": ["rough r²SCAN relaxations of a search, in our DFT code, 26 runs (161 to 162 atoms): 51 to 563 s each on 8 vCPUs (AMD EPYC).", "relaxations with a learned potential, and not DFT, 2 runs (161 atoms): 5 to 6 s each on one shared H100.", "r²SCAN relaxation and single point, in our DFT code, 4 runs (161 to 162 atoms): 203 to 264 s each on 8 vCPUs (AMD EPYC).", "single points in HSE06, DD-PBE0, HISS, with the search for lower states, in our DFT code, 4 runs (161 to 162 atoms): 38 to 85 s each on one H200.", "HSE06 relaxation and single point, in our DFT code, 4 runs (161 to 162 atoms): 21 to 49 s each on one H200.", "rough r²SCAN relaxations of a search, in our DFT code (161 atoms): 311 s on 4 vCPUs (Intel Xeon).", "the molecule O₂ in each method, in our DFT code (2 atoms): 44 s on one H200.", "r²SCAN force constants by finite differences, in our DFT code (162 atoms): 239 s on 8 vCPUs (AMD EPYC).", "rough r²SCAN relaxations of a search, in our DFT code (162 atoms): 11 s on one H200.", "r²SCAN relaxation and single point, in our DFT code (162 atoms): 11 s on one H200.", "single points in r²SCAN, HSE06, DD-PBE0, HISS, with the search for lower states, in our DFT code (162 atoms): 129 s on one H200.", "single points in HSE06, with the search for lower states, in our DFT code (162 atoms): 36 s on one H200."]}